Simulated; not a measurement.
{"formula": "K2NaNpO4", "space_group": "P2/m", "property": "orbital make-up of the electronic states", "method": {"name": "r²SCAN+U (U = 1 eV on Np), with Löwdin's projections of the states", "program": "dft", "known_error": "We haven't tested it with a U on an f shell, and without a U another choice of orbitals often changes a share by 10 to 60% of itself, and typically moves a centre by 0.1 eV, or by 0.3 for an early metal's d and 0.7 for a metal's p."}, "notes": ["The DFT code projects the states on free atoms' orbitals, made orthogonal by Löwdin's method, and our own script averages over energy, so counts and shares are approximate.", "A shell's centre is the mean energy of the middle 80% of its filled states, over all its element's atoms, and its marks are the means around their 10% and 90% points. Its count includes its share of the bonds, so a formally empty shell has one too.", "What a shell has below the lowest energy that is counted, as in the 2s bands of N, O and F, is left out, so its count can be short.", "Energies are from the valence-band top, and states are counted down to −12 eV, or −17 for K 3p. A shell may have gaps between its marks, so its centre is a mean and needn't be a level. Weight in a distant band can pull a mark far out, and the centre too.", "The U lowers the filled states of the shell that it acts on and raises the empty ones, so these figures depend on its size.", "In reality the 5f states of Np are much changed by spin–orbit coupling and by correlation, which are left out, so their figures are only a rough guide.", "The shares of the highest filled and the lowest empty state are means over any states that are degenerate with them. Those within 0.3 eV can differ, since a flatter band nearby can outweigh that state.", "The rest of the states lies in shells that aren't named, such as most elements' outer s, or in no orbital, as between the atoms. Most metals' empty p shells aren't projected on, so their neighbours' counts and shares take in part of that weight.", "The d shell of Np is wide enough to take in part of the neighbours' states, so its weight in the filled states can be too high.", "The remaining notes are on the crystal's structure and ground state.", "The ground state's moments on neptunium are the spins alone, without the orbital moments that spin–orbit coupling brings. The real moments on neptunium, and their order, may be quite different, or they may vanish.", "With spin–orbit coupling a gap in r²SCAN+U is usually too narrow, so it needn't be nearer the real one than the gap without.", "r²SCAN+U can choose the wrong magnetic order, or give one to a crystal that really has none."], "caution": "The crystal's structure or ground state is in some doubt; see the notes after the results.", "structure": {"cell": {"a": 5.909, "b": 3.538, "c": 6.419, "beta": 107.78}, "sites": [["K", "1a", 0, 0, 0], ["K", "1e", 0.5, 0.5, 0], ["Na", "1f", 0, 0.5, 0.5], ["Np", "1g", 0.5, 0, 0.5], ["O", "2m", 0.2866, 0, 0.6859], ["O", "2n", 0.2879, 0.5, 0.3066]], "relaxed_in": "r²SCAN+U (U = 1 eV on Np)", "starting_structure": "a calculated one from the Alexandria database"}, "values": {"filled_shells": {"K 3p": {"electrons_per_atom": 5.9, "centre_eV": -13.79, "lower_mark_eV": -14.4, "upper_mark_eV": -13.2}, "Np 6d": {"electrons_per_atom": 1.6, "centre_eV": -3.71, "lower_mark_eV": -4.3, "upper_mark_eV": -2.6}, "Np 5f": {"electrons_per_atom": 3.7, "centre_eV": -1.64, "lower_mark_eV": -3.2, "upper_mark_eV": -0.2}, "O 2p": {"electrons_per_atom": 4.8, "centre_eV": -2.85, "lower_mark_eV": -4.1, "upper_mark_eV": -1.7}}, "shares_within_0.3_eV_of_the_valence_band_top_percent": {"Np 5f": 78, "O 2p": 19, "Np 6d": 1, "the rest": 2}, "shares_within_0.3_eV_of_the_conduction_band_bottom_percent": {"Np 5f": 86, "O 2p": 10, "Np 6d": 1, "the rest": 3}, "shares_of_the_highest_filled_state_percent": {"Np 5f": 80, "O 2p": 19, "the rest": 1}, "shares_of_the_lowest_empty_state_percent": {"Np 5f": 81, "O 2p": 10, "the rest": 10}, "other_spins_edge_below_the_valence_band_top_eV": 1.25, "other_spins_edge_above_the_conduction_band_bottom_eV": 0.48, "top_and_bottom_have_opposite_spins": false}, "ground_state": {"method": "r²SCAN+U", "program": "dft", "energy_above_hull_meV_per_atom": 0, "magnetic_order": "ferromagnetic", "kind_of_order_is_decided_in_this_method": false}, "notes_on_the_results": {"notes": ["The highest energy at which K 3p holds most of the states is −13.05 eV, and the next band begins 8.30 eV above that.", "The remaining notes are on the crystal's structure and ground state.", "The magnetic order is undecided, since the lowest states are too close to rank with confidence.", "The electrons with a U may settle in several states, and this is the lowest that a search found in this cell."]}, "run_times": {"this_property": ["r²SCAN+U single point with density of states (8 atoms, 140 k-points, 1,440-point k-mesh for the density of states, spin-polarised): 60 s on 16 vCPUs (Intel Xeon)."]}}